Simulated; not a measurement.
{"formula": "Y2Cu3Al", "space_group": "Fmmm", "property": "relaxed structure and formation energy", "method": {"name": "r²SCAN", "program": "dft", "known_error": "On alloys and other crystals with few anions or none in our tests, it missed measured formation enthalpies by 0.05 eV per atom and volumes by 1.5% on average. Its competing phases and elements may have used any of our builds. Put on one zero, their energies agreed within 0.13 meV per atom in nine of ten, but about one magnetic run in fifty ended in another state."}, "notes": ["A learned potential took the relaxation's first steps, and DFT finished it. No distortion of lower symmetry was looked for, except any that an order of spins or orbitals brings, so the crystal may be unstable against one.", "The hull is built from a list of measured and predicted phases of these elements, in the same method. Most of those were relaxed by a learned potential and then loosely by DFT, which in a few left the potential's cell as it was.", "In our tests the cohesive energies of 22 transition metals missed by 0.4 eV per atom on average, and a compound carries its elements' errors in proportion.", "The states at the Fermi level are averaged over about 0.1 eV.", "A label such as Y1 counts that element's sites, in the structure's order.", "The formation energy is relative to hcp Y (ferromagnetic in r²SCAN, unlike the real metal; the moments lower that metal by about 40 meV per Y atom), fcc Cu and fcc Al."], "structure": {"cell": {"a": 7.303, "b": 8.537, "c": 14.778}, "sites": [["Y", "8f", 0.25, 0.25, 0.25], ["Y", "8g", 0.2399, 0, 0], ["Cu", "8i", 0, 0, 0.1668], ["Cu", "16m", 0, 0.2484, 0.4169], ["Al", "8i", 0, 0, 0.3343]], "relaxed_in": "r²SCAN", "before_relaxation": {"source": "a calculated one from the Alexandria database", "space_group": "Fmmm", "cell": {"a": 7.146, "b": 8.664, "c": 15.03}, "sites": [["Y", "8f", 0.25, 0.25, 0.25], ["Y", "8g", 0.2413, 0, 0], ["Cu", "8i", 0, 0, 0.1672], ["Cu", "16m", 0, 0.2478, 0.4167], ["Al", "8i", 0, 0, 0.334]]}}, "values": {"formation_energy_eV_per_atom": -0.289, "energy_above_hull_meV_per_atom": 75, "cohesive_energy_eV_per_atom": 4.21, "band_gap_eV": 0.0, "states_at_fermi_level_per_eV_per_atom": 0.68, "unenhanced_sommerfeld_coefficient_mJ_per_K2_per_mol_of_atoms": 1.59, "density_g_per_cm3": 5.7, "volume_Å3_per_atom": 19.19, "magnetic_order": "none", "dimensions_of_bonding": 3, "is_polar": false, "nearest_neighbours_Å": {"Cu–Al": 2.45, "Y–Cu": 3.02}, "neighbours": {"Y1": "8 Cu at 3.07 Å, 4 Al at 3.07 Å and 2 Y at 3.65 Å", "Y2": "10 Cu (2 at 3.02, 4 at 3.03 and 4 at 3.10 Å), 2 Al at 3.10 Å and 1 Y at 3.50 Å", "Cu1": "1 Al at 2.48 Å, 2 Cu at 2.48 Å and 6 Y (2 at 3.02 and 4 at 3.07 Å)", "Cu2": "1 Al at 2.45 Å, 2 Cu at 2.46 and 2.48 Å and 6 Y (2 at 3.03, 2 at 3.07 and 2 at 3.10 Å)", "Al": "3 Cu (2 at 2.45 and 1 at 2.48 Å) and 6 Y (4 at 3.07 and 2 at 3.10 Å)"}, "lowest_mixture_of_other_formulas": [{"formula": "YCu2", "space_group": "Imma", "share_of_atoms": 0.5, "formation_energy_eV_per_atom": -0.244, "structure_is_from": "the Materials Project"}, {"formula": "YCuAl", "space_group": "P-62m", "share_of_atoms": 0.5, "formation_energy_eV_per_atom": -0.483, "structure_is_from": "the Materials Project"}], "energy_above_that_mixture_meV_per_atom": 75}, "notes_on_the_results": {"notes": ["Another structure of this formula, one from Alexandria in space group P6_3/mmc, lies 35 meV per atom below the crystal. That structure has a formation energy of −0.324 eV per atom and 17.5 Å³ per atom, and is listed with 12 atoms in its primitive cell. On its own mesh of k-points, that structure's gap is zero in r²SCAN.", "No lower state came from starting with parallel or opposed spins."]}, "run_times": {"relaxation_and_ground_state": ["The learned potential PET-MAD, first guess at the structure, which DFT may not use (12 atoms): 14 s on 4 vCPUs (Intel Xeon).", "r²SCAN single point, 3 runs (12 atoms): from 19 s (192 k-points, light settings) to 25 s (45 k-points, spin-polarised) on 4 vCPUs (Intel Xeon), summing to 64 s.", "r²SCAN single point, 9 runs: from 9 s (12 atoms, 189 k-points, spin-polarised, light settings) to 42 s (24 atoms, 96 k-points, spin-polarised, light settings) on 16 vCPUs (Intel Xeon), summing to 3.0 min.", "r²SCAN relaxation, 2 runs (12 atoms): 14 s (189 k-points, 6 steps) and 15 s (384 k-points, 5 steps) on 16 vCPUs (Intel Xeon).", "r²SCAN single point with band energies (12 atoms, 192 k-points, bands at 193 k-points): 11 s on 16 vCPUs (Intel Xeon).", "Together these used 64 vCPU-minutes."]}}